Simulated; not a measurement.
{"formula": "Ti4CSb2N", "space_group": "P-3m1", "property": "orbital make-up of the electronic states", "method": {"name": "r²SCAN, with Löwdin's projections of the states", "program": "our DFT code", "known_error": "In our tests on 61 crystals, our DFT code and VASP agreed within 0.05 eV on a centre and 1 point on a share nine times in ten, but another choice of orbitals often changes a share by 10 to 60% of itself, and typically moves a centre by 0.1 eV, or by 0.3 for an early metal's d and 0.7 for a metal's p."}, "notes": ["Our DFT code projects the states on free atoms' orbitals, made orthogonal by Löwdin's method, and our own script averages over energy, so counts and shares are approximate.", "A shell's centre is the mean energy of the middle 80% of its filled states, over all its element's atoms, and its marks are the means around their 10% and 90% points. Its count includes its share of the bonds, so a formally empty shell has one too.", "What a shell has below the lowest energy that is counted, as in the 2s bands of N, O and F, is left out, so its count can be short.", "Energies are from the Fermi level, and states are counted down to −12 eV, or −17 for Sb 5s. A shell may have gaps between its marks, so its centre is a mean and needn't be a level. Weight in a distant band can pull a mark far out, and the centre too.", "Densities of states are of both spins, and are converged to about 5%, except beside narrow peaks and in dips. Those at the Fermi level are averaged over about 0.1 eV, so beside a steep edge they take in its tail.", "The rest of the states lies in shells that aren't named, such as most elements' outer s, or in no orbital, as between the atoms. Most metals' empty p shells aren't projected on, so their neighbours' counts and shares take in part of that weight.", "These states are calculated without spin–orbit coupling, which would split Sb 5p."], "structure": {"cell": {"a": 3.25, "c": 12.858}, "sites": [["Ti", "2d", "1/3", "2/3", 0.0842], ["Ti", "2d", "1/3", "2/3", 0.4218], ["C", "1a", 0, 0, 0], ["Sb", "2d", "1/3", "2/3", 0.7463], ["N", "1b", 0, 0, 0.5]], "relaxed_in": "r²SCAN", "starting_structure": "a calculated one from the Open Quantum Materials Database"}, "values": {"filled_shells": {"Ti 3d": {"electrons_per_atom": 2.9, "centre_eV": -2.55, "lower_mark_eV": -6.4, "upper_mark_eV": -0.3}, "C 2p": {"electrons_per_atom": 3.4, "centre_eV": -3.6, "lower_mark_eV": -5.0, "upper_mark_eV": -2.8}, "Sb 5s": {"electrons_per_atom": 1.6, "centre_eV": -10.11, "lower_mark_eV": -12.5, "upper_mark_eV": -5.6}, "Sb 5p": {"electrons_per_atom": 3.5, "centre_eV": -3.81, "lower_mark_eV": -7.1, "upper_mark_eV": -1.1}, "N 2p": {"electrons_per_atom": 4.2, "centre_eV": -5.37, "lower_mark_eV": -6.4, "upper_mark_eV": -4.2}}, "states_at_the_fermi_level_per_eV_per_atom": 0.49, "mean_states_per_eV_per_atom_in_ranges_from_the_fermi_level": {"−1.5 to 0 eV": 0.46, "−0.3 to 0 eV": 0.61, "0 to 0.3 eV": 0.56, "0 to 1.5 eV": 0.68}, "shares_at_the_fermi_level_percent": {"Ti 3d": 75, "Sb 5p": 18, "C 2p": 2, "N 2p": 1, "Sb 5s": 1, "the rest": 3}, "states_at_the_fermi_level_per_eV_per_atom_of_its_element": {"Ti 3d": 0.73, "C 2p": 0.075, "Sb 5s": 0.019, "Sb 5p": 0.35, "N 2p": 0.058}}, "ground_state": {"method": "r²SCAN", "program": "our DFT code", "energy_above_hull_meV_per_atom": 74, "magnetic_order": "none"}, "notes_on_the_results": {"notes": ["Within 1.5 eV of the Fermi level the density of states, per eV and atom and averaged over about 0.1 eV, is highest (1.01) at +0.90 eV. Within 1.5 eV of the Fermi level it is lowest (0.28) at −1.25 eV."]}, "run_times": {"this_property": ["Our DFT code, r²SCAN single point with density of states (8 atoms, 507 k-points, 2,645-point k-mesh for the density of states): 14 s on 16 vCPUs (AMD EPYC)."]}}